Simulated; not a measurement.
{"formula": "Rb3USb3Se8", "space_group": "R-3m", "property": "relaxed structure and formation energy", "method": {"name": "r²SCAN+rVV10", "program": "dft", "known_error": "On compounds of Pa to Cm in our tests, with or without rVV10, it missed over 50 measured formation enthalpies by 0.07 to 0.08 eV per atom and 147 volumes by 2.2% on average. Its competing phases and elements may have used any of our builds. Put on one zero, their energies agreed within 0.13 meV per atom in nine of ten, but about one magnetic run in fifty ended in another state."}, "notes": ["A learned potential took the relaxation's first steps, and DFT finished it. No distortion of lower symmetry was looked for, except any that an order of spins or orbitals brings, so the crystal may be unstable against one.", "The values with spin–orbit coupling rest on a further run, with no atom moved and the spins started along c. All the others leave it out. With Pa to Cm we haven't tested the coupling's effect on the formation energy against measurement, and it can differ much between functionals and between programs.", "The hull is built from a list of measured and predicted phases of these elements, in the same method. Most of those were relaxed by a learned potential and then loosely by DFT, which in a few left the potential's cell as it was.", "In our tests the cohesive energies of Th to Cm missed by up to 1 eV per atom.", "A label such as Se1 counts that element's sites, in the structure's order.", "The formation energy is relative to bcc Rb, α-U, rhombohedral Sb and trigonal Se.", "Our list of phases has no other structure of this formula, so none was compared.", "A partly filled 5f shell has several states in r²SCAN, and a calculation can end in one that is up to 0.1 eV per atom above the lowest, with another gap and another ranking of the magnetic orders.", "The moments on uranium are the spins alone, without the orbital moment, which opposes the spin and is usually as large or larger. The real moments on uranium, and their order, may be quite different, or they may vanish.", "Uranium has no stable isotope, so this crystal is radioactive.", "Its gap is called direct or indirect in the zone of the magnetic cell, which is twice as large as the crystal's primitive cell and folds its bands. r²SCAN puts the filled 5f levels of uranium too high and the empty ones too low, so the real gap may be much wider than r²SCAN's.", "With spin–orbit coupling a gap in r²SCAN+rVV10 is usually too narrow, so it needn't be nearer the real one than the gap without.", "r²SCAN+rVV10 can choose the wrong magnetic order, or give one to a crystal that really has none."], "caution": "Some of these results are doubtful; see the notes after them.", "structure": {"cell": {"a": 8.349, "c": 24.1}, "sites": [["Rb", "9d", 0.5, 0, 0.5], ["U", "3a", 0, 0, 0], ["Sb", "9e", 0.5, 0, 0], ["Se", "6c", 0, 0, 0.2667], ["Se", "18h", 0.1649, 0.8351, 0.0648]], "relaxed_in": "r²SCAN+rVV10", "before_relaxation": {"source": "a calculated one from the Alexandria database", "space_group": "R-3m", "cell": {"a": 8.463, "c": 24.499}, "sites": [["Rb", "9d", 0.5, 0, 0.5], ["U", "3a", 0, 0, 0], ["Sb", "9e", 0.5, 0, 0], ["Se", "6c", 0, 0, 0.2677], ["Se", "18h", 0.1633, 0.8367, 0.0634]]}}, "values": {"formation_energy_eV_per_atom": -0.932, "energy_above_hull_meV_per_atom": 27, "cohesive_energy_eV_per_atom": 3.5, "band_gap_eV": 0.78, "gap_is_direct": false, "least_direct_gap_eV": 0.79, "density_g_per_cm3": 5.11, "volume_Å3_per_atom": 32.33, "magnetic_order": "antiferromagnetic", "kind_of_order_is_decided_in_this_method": true, "net_moment_μB_per_formula_unit": 0.0, "formation_energy_with_spin_orbit_eV_per_atom": -0.926, "band_gap_with_spin_orbit_eV": 0.6, "dimensions_of_bonding": 3, "is_polar": false, "nearest_neighbours_Å": {"U–Se": 2.85, "Sb–Se": 2.88, "Rb–Se": 3.41}, "neighbours": {"Rb": "6 Se (2 at 3.41 and 4 at 3.43 Å)", "U": "6 Se at 2.85 Å [USe₆ octahedron]", "Sb": "6 Se (4 at 2.88 and 2 at 2.90 Å) [SbSe₆ octahedron, angles 86 to 94°]", "Se1": "3 Sb at 2.90 Å and 3 Rb at 3.41 Å", "Se2": "1 U at 2.85 Å, 2 Sb at 2.88 Å and 2 Rb at 3.43 Å"}, "lowest_mixture_of_other_formulas": [{"formula": "RbSbSe2", "space_group": "P-1", "share_of_atoms": 0.4, "formation_energy_eV_per_atom": -0.819, "structure_is_from": "the Materials Project"}, {"formula": "RbSb3Se5", "space_group": "P2_1/c", "share_of_atoms": 0.3, "formation_energy_eV_per_atom": -0.531, "structure_is_from": "the Materials Project"}, {"formula": "Rb2U2Se5", "space_group": "Cmce", "share_of_atoms": 0.3, "formation_energy_eV_per_atom": -1.573, "structure_is_from": "Alexandria"}], "energy_above_that_mixture_meV_per_atom": 27}, "notes_on_the_results": {"notes": ["Through its 6 Se, U shares edges with 6 Sb. Through its 6 Se, Sb shares edges with 2 U and 4 Sb. That count leaves out Rb.", "In its magnetic order, a distortion shifts atoms by up to 0.02 Å, which is averaged out in the structure that is given. Before that averaging, U has 6 Se (4 at 2.84 and 2 at 2.87 Å).", "Spin–orbit coupling changes the gap by at most a third, and on average narrows the direct gaps by under a third of the least one, so the bands are taken not to be inverted by it. Its band edges weren't searched for again with spin–orbit coupling, so its gap with that may be too wide."]}, "run_times": {"relaxation_and_ground_state": ["The learned potential PET-OMat, first guess at the structure, which DFT may not use (15 atoms): 11 s on 4 vCPUs (AMD EPYC).", "r²SCAN+rVV10 single point, 4 runs (15 atoms, spin-polarised): from 94 s (25 k-points, light settings) to 2.4 min (25 k-points) on 4 vCPUs (Intel Xeon), summing to 7.5 min.", "r²SCAN+rVV10 single point, 3 runs (spin-polarised): from 27 s (15 atoms, 108 k-points) to 65 s (15 atoms, 128 k-points) on 16 vCPUs, summing to 2.1 min.", "r²SCAN+rVV10 relaxation, 2 runs (spin-polarised): 3.6 min (15 atoms, 108 k-points, 6 steps) and 4.2 min (30 atoms, 18 k-points, 4 steps) on 16 vCPUs.", "r²SCAN+rVV10 single point (15 atoms, 25 k-points, light settings): 17 s on 4 vCPUs (Intel Xeon).", "r²SCAN+rVV10 single point, 3 runs (30 atoms, spin-polarised): from 22 s (18 k-points, light settings) to 81 s (48 k-points) on 16 vCPUs (Intel Xeon), summing to 2.4 min.", "r²SCAN+rVV10 single point with band energies, 3 runs (30 atoms, spin-polarised): from 1.7 min (18 k-points, bands at 14 k-points) to 4.5 min (48 k-points, bands at 74 k-points) on 16 vCPUs (Intel Xeon), summing to 9.7 min.", "r²SCAN+rVV10+SOC single point with band energies (30 atoms, 18 k-points, bands at 14 k-points): 6.8 min on 16 vCPUs (Intel Xeon).", "Together these used 8.2 vCPU-hours."]}}